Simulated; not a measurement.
{"formula": "SrWO4", "space_group": "P4/nbm", "property": "dielectric response", "method": {"name": "r²SCAN perturbation theory, at 0 K", "program": "dft", "known_error": "In our tests against measurements, in r²SCAN, electronic permittivities under 5, in transition metals' compounds, were typically 10% off (4 crystals), and static ones under 20 were 4% off (85, mostly measured at room temperature)."}, "notes": ["The indices and the reflectance, at normal incidence, hold well below the gap and above the vibrations, and the polarisability is by Clausius and Mossotti's relation. A single permittivity is a mean over directions, and the single index and the reflectance follow from the mean electronic permittivity. The principal indices are listed lowest first, and the birefringence is their spread.", "Tensors have x along a and y in the plane of a and b, and a Born tensor is that of the atom at its site's listed position, with a row for each direction of the field.", "The listed frequencies are harmonic, at Γ and transverse, with each degenerate set given once. Stability away from Γ wasn't calculated.", "The values leave out spin–orbit coupling.", "The remaining notes are on the crystal's structure and ground state.", "In a wide-gap oxide of Ti, V, Nb, Ta, Mo or W, the gap in r²SCAN is typically 0 to 15% below the measured edge of absorption, by our tests."], "values": {"static_permittivity": 9.2, "electronic_permittivity": 3.42, "ionic_permittivity": 5.77, "refractive_index": 1.85, "principal_refractive_indices": [1.847, 1.852, 1.852], "birefringence": 0.005, "reflectance_below_the_gap": 0.089, "electronic_polarisability_Å3_per_formula_unit": 9.32, "static_permittivity_tensor": [[9.42, 0, 0], [0, 9.42, 0], [0, 0, 8.75]], "electronic_permittivity_tensor": [[3.43, 0, 0], [0, 3.43, 0], [0, 0, 3.41]], "born_charges_e": [{"site": "Sr", "mean": 2.77, "tensor": [[2.63, 0, 0], [0, 2.63, 0], [0, 0, 3.05]]}, {"site": "W", "mean": 4.49, "tensor": [[4.68, 0, 0], [0, 4.68, 0], [0, 0, 4.13]]}, {"site": "O", "mean": -1.82, "tensor": [[-1.83, 0.63, -0.74], [0.63, -1.83, 0.74], [-0.75, 0.75, -1.79]]}], "infrared_active_frequencies_cm-1": [120, 143, 156, 274, 341, 772, 792], "permittivity_that_each_adds": [1.72, 1.03, 1.3, 0.16, 0.65, 0.6, 0.31], "other_optical_frequencies_cm-1": [57, 117, 146, 151, 186, 257, 260, 312, 341, 370, 423, 425, 436, 778, 813, 908, 921], "highest_polar_longitudinal_frequency_cm-1": 900}, "measured": ["Measured on SrWO4 (I41/a): highest zone-centre phonon 921 cm⁻¹ (room-temperature Raman scattering).", "Measured on SrWO4 (I41/a): refractive index 1.8618 (at 589 nm, in the basal plane).", "Measured on SrWO4 (scheelite, I41/a): refractive index 1.8678 (single crystal, at 808 nm, along c, minimum deviation prism).", "Measured on SrWO4 (scheelite, I41/a): refractive index 1.8897 (single crystal, at 632.8 nm, in the basal plane, minimum deviation prism).", "Measured on SrWO4 (I41/a): static permittivity 8.6 (powder, microwave permittivity measurement).", "Measured on SrWO4 (I41/a): static permittivity 7.9 (ceramic, microwave frequency).", "Measured on SrWO4 (scheelite, I41/a): static permittivity 8.1 (ceramic, microwave frequency)."], "structure": {"origin_choice": 2, "cell": {"a": 5.864, "c": 5.079}, "sites": [["Sr", "2a", 0.25, 0.25, 0], ["W", "2d", 0.75, 0.25, 0.5], ["O", "8m", 0.0825, 0.9175, 0.2777]], "relaxed_in": "r²SCAN", "starting_structure": "a guess, made by putting other elements into another crystal's structure, and relaxing or resizing it with learned potentials"}, "ground_state": {"method": "r²SCAN", "program": "dft", "energy_above_hull_meV_per_atom": 46, "magnetic_order": "none"}, "notes_on_the_results": {"notes": ["Of the 5.77 that the ions add to the mean permittivity, 1.72 comes from the vibration at 120 cm⁻¹ (kinetic energy 97% O), 1.30 from that at 156 cm⁻¹ (74% Sr and 19% W) and 1.03 from that at 143 cm⁻¹ (71% Sr and 26% W). The polar vibrations' mean frequency, weighted by what each adds and taken over inverse squares, is 158 cm⁻¹.", "The lowest optical vibration's kinetic energy is 81% W and 14% O, and the highest one's 100% O.", "The structure's symmetry forbids piezoelectricity.", "The remaining notes are on the crystal's structure and ground state.", "The crystal's relaxation began in space group P2/c with 12 atoms in the primitive cell, and ended within 0.03 Å of the higher symmetry of space group P4/nbm.", "The crystal lies 46 meV per atom above another structure of this formula, one from the Materials Project in space group I4_1/a."]}, "run_times": {"this_property": ["r²SCAN DFPT Γ-point phonons, permittivity and Born charges with their ground state (12 atoms, 48 k-points, further k-points of its own for the field's response): 15 s on 16 vCPUs (AMD EPYC)."]}}